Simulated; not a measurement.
{"formula": "La3ThPa2N6", "space_group": "C2/m", "property": "Bader charges", "method": {"name": "r²SCAN, with Bader's analysis of the density", "program": "our DFT code", "known_error": "In our tests on over 100 crystals, our DFT code's and VASP's mean charges of an element differed by 0.01 e in the median, and by about 0.3 e at most, in perchlorates, where our DFT code's match a calculation with all the electrons."}, "notes": ["A Bader charge is not an oxidation state: in a salt it's usually smaller, and in an alloy it also counts how the atoms share the space.", "Our own script averages the atoms' charges, and gives any maximum of the density on a bond between two like atoms of a non-metal or metalloid to those atoms.", "Electrons between the atoms, as in an electride, count as an atom's unless the density has a maximum there.", "The values leave out spin–orbit coupling.", "The remaining notes are on the crystal's structure and ground state.", "Few compounds of Pa have been made, so a missing competing phase is likelier than usual.", "DFT can miss strong correlation in the 5f bands of protactinium, so the real states at the Fermi level may be quite different."], "values": {"mean_charges_e": {"La": 1.36, "Th": 2.08, "Pa": 2.29, "N": -1.79}, "mean_basin_volumes_Å3": {"La": 21.8, "Th": 19.8, "Pa": 17.4, "N": 14.1}}, "structure": {"cell": {"a": 6.278, "b": 10.865, "c": 6.353, "beta": 109.22}, "sites": [["La", "2a", 0, 0, 0], ["La", "4g", 0, 0.3336, 0], ["Th", "2d", 0, 0.5, 0.5], ["Pa", "4h", 0, 0.1667, 0.5], ["N", "4i", 0.2169, 0, 0.702], ["N", "8j", 0.2433, 0.3249, 0.7048]], "relaxed_in": "r²SCAN", "starting_structure": "a calculated one from the Alexandria database"}, "ground_state": {"method": "r²SCAN", "program": "our DFT code", "energy_above_hull_meV_per_atom": 0, "magnetic_order": "none"}, "run_times": {"this_property": ["Our DFT code, r²SCAN single point with Bader charges (12 atoms, 8×8×8 k-mesh): 2.1 min on 16 vCPUs (Intel Xeon)."]}}